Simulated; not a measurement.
{"formula": "Ba3(BO3)As", "space_group": "P6_3/mmc", "property": "band gap under pressure", "method": {"name": "r²SCAN, from cells of slightly less and more volume with the shape and atoms relaxed, at 0 K", "program": "dft", "known_error": "In our tests of r²SCAN on nine mostly stiff crystals without moments, the gap's dE/d ln V was on average 1.0 eV from the measured one and its dE/dP 7 meV per GPa, though a soft crystal's error per GPa can be many times that."}, "notes": ["The remaining notes are on the crystal's structure and ground state.", "The gap in r²SCAN is typically 20 to 30% too narrow, by our tests."], "values": {"gap_slope_with_pressure_meV_per_GPa": -56.7, "gap_slope_with_log_volume_eV": 2.63, "least_direct_gap_slope_with_log_volume_eV": 1.18, "hydrostatic_bulk_modulus_GPa": 46.3}, "structure": {"cell": {"a": 5.534, "c": 13.914}, "sites": [["Ba", "2b", 0, 0, 0.25], ["Ba", "4f", "1/3", "2/3", 0.6021], ["B", "2c", "1/3", "2/3", 0.25], ["As", "2a", 0, 0, 0], ["O", "6h", 0.4782, 0.9564, 0.25]], "relaxed_in": "r²SCAN", "starting_structure": "a measured one from the Crystallography Open Database"}, "ground_state": {"method": "r²SCAN", "program": "dft", "energy_above_hull_meV_per_atom": 0, "band_gap_eV": 1.82, "magnetic_order": "none"}, "notes_on_the_results": {"notes": ["With 2% less and more volume (steps of 0.02 in ln V), and the shape and atoms relaxed, the pressure changes by +0.96 and −0.89 GPa, which is a bulk modulus of 46.3 GPa. Each 1% of volume changes a by 0.21% and c by 0.59%.", "The r²SCAN gap changes by −56 meV when squeezed and by +49 meV when stretched, so dE/d ln V is 2.63 eV and dE/dP is −56.7 meV per GPa.", "The least direct gap changes by −25 meV when squeezed and by +22 meV when stretched, so its dE/d ln V is 1.18 eV and its dE/dP is −25.4 meV per GPa."]}, "run_times": {"this_property": ["r²SCAN relaxation in a fixed cell, 5 runs (16 atoms, 147 k-points): from 6 s (1 step) to 12 s (4 steps) on 16 vCPUs (AMD EPYC), summing to 44 s.", "r²SCAN single point with band energies, 3 runs (16 atoms, 32 k-points): from 15 s (bands at 20 k-points) to 18 s (bands at 36 k-points) on 4 vCPUs (AMD EPYC), summing to 50 s.", "Together these used 15 vCPU-minutes."]}}